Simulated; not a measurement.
{"formula": "Ti3Ir", "space_group": "Pm-3n", "property": "phonon-limited electrical resistivity", "method": {"name": "An attempt at harmonic phonons and their coupling to each spin's electrons by linear response in PBEsol, without spin–orbit coupling", "program": "dft", "known_error": "It leaves out magnons and disorder of the spins, and in our tests it gave 0.24 to 0.79 times the measured resistivities of seven magnets that are ordered at 300 K, and Fe's current a polarisation of 21%, against 77% measured in a film (arXiv:2412.20531)."}, "notes": ["It's in PBEsol since the DFT code's linear response in r²SCAN doesn't take magnets."], "caution": "The crystal's structure or ground state is in some doubt; see the notes after the results.", "values": {"resistivity_300K_microohm_cm": null}, "structure": {"cell": {"a": 5.004}, "sites": [["Ti", "6c", 0.25, 0, 0.5], ["Ir", "2a", 0, 0, 0]], "relaxed_in": "r²SCAN", "starting_structure": "a measured one from the Crystallography Open Database"}, "ground_state": {"method": "r²SCAN", "program": "dft", "energy_above_hull_meV_per_atom": 0, "magnetic_order": "ferrimagnetic"}, "notes_on_the_results": {"notes": ["No value is given. PBEsol loses its moments, so the response would be of another state than the ground state's. Either state may be the real one.", "The remaining notes are on the crystal's structure and ground state.", "DFT often gives a metal weak moments that the real one lacks, so this one's may not be real."]}, "run_times": {"this_property": ["PBEsol single point, 3 runs (8 atoms): from 6 s (686 k-points) to 21 s (686 k-points, spin-polarised) on 4 vCPUs (AMD EPYC), summing to 38 s.", "PBEsol relaxation (8 atoms, 500 k-points, 4 steps): 7 s on 4 vCPUs (AMD EPYC).", "Together these used 3.0 vCPU-minutes."]}}